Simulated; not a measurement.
{"series": "HfO2 with n Nb on cation sites and n N on anion sites, in a cell of 32 formula units, stress-free", "what_changes": "the number n", "about": "These values are gathered from the members' own records, and the series may have further members that aren't given here. A pair of members is compared in the methods that have both. The methods disagree on it if two put it in opposite orders, each by more than any stated margin, and it's otherwise too close to tell if one is within that margin. Signs are counted likewise. A percentage is null where the mean size is within the margin. Agreement between methods doesn't show that they're right.", "quantities": [{"quantity": "the monoclinic (P2₁/c) phase's energy over the polar phase's, in meV per formula unit", "methods_and_checks": ["DFT, from structures that the learned potential PET-MAD proposed. Each semilocal functional has its own relaxations, and any other method is a single point on those of r²SCAN+rVV10. The nearest checks against measurements follow, for r²SCAN+rVV10. The tetragonal phase's energy over the monoclinic's at 0 K, against the heats of that change in hot HfO2 and ZrO2: 28% too high on 2 values (mark 30%); the change is 98% off. This missed our marks. Whether the dopants with which one lab found a high remanent polarisation (Y, La, Sr, Ba, Nd, Sm and Er) favour polar over monoclinic HfO2, at 6.25%, more than those with a low one (Al, Ga, In, Mg, Co and Ni): 42 of 42 pairs go the right way. This met our marks. The order within either group wasn't tested. Which way HfO2's phases move with more Y, Sr, Ba, Mg or Ce, against experiment: 5 of 6 go the right way. This met our marks. The wrong one is Mg's."], "members": [{"member": "n = 0 (Hf32O64)", "r²SCAN+rVV10": -44.2, "r²SCAN": -61.7, "PBEsol": -60.8, "LDA": -49.6, "HSE06": -69.3, "RPA@r²SCAN": -45.1}, {"member": "n = 1 (Hf31NbO63N)", "r²SCAN+rVV10": -48.1, "r²SCAN": -65.3, "PBEsol": -64.7, "LDA": -54.0, "HSE06": -73.1}, {"member": "n = 2 (Hf30Nb2O62N2)", "r²SCAN+rVV10": -52.7, "r²SCAN": -69.6, "PBEsol": -69.3, "LDA": -59.1, "HSE06": -77.5}, {"member": "n = 4 (Hf28Nb4O60N4)", "r²SCAN+rVV10": -55.7, "r²SCAN": -72.4, "PBEsol": -71.4, "LDA": -61.6, "HSE06": -80.3}], "agreement": {"margin": 2.0, "all methods": {"on_each_member's_sign": {"agree": 4, "disagree": 0}, "on_each_pair's_order": {"agree": 6, "disagree": 0}}, "r²SCAN against r²SCAN+rVV10": {"on_each_member's_sign": {"agree": 4, "disagree": 0}, "on_each_pair's_order": {"agree": 6, "disagree": 0}, "mean_difference": -17.1, "mean_absolute_difference_as_percent_of_the_mean_size": 34.0, "mean_absolute_difference_in_changes_between_members_as_percent_of_their_mean_size": 6.9}, "PBEsol against r²SCAN+rVV10": {"on_each_member's_sign": {"agree": 4, "disagree": 0}, "on_each_pair's_order": {"agree": 6, "disagree": 0}, "mean_difference": -16.4, "mean_absolute_difference_as_percent_of_the_mean_size": 32.6, "mean_absolute_difference_in_changes_between_members_as_percent_of_their_mean_size": 6.9}, "LDA against r²SCAN+rVV10": {"on_each_member's_sign": {"agree": 4, "disagree": 0}, "on_each_pair's_order": {"agree": 6, "disagree": 0}, "mean_difference": -5.9, "mean_absolute_difference_as_percent_of_the_mean_size": 11.8, "mean_absolute_difference_in_changes_between_members_as_percent_of_their_mean_size": 7.7}, "HSE06 against r²SCAN+rVV10": {"on_each_member's_sign": {"agree": 4, "disagree": 0}, "on_each_pair's_order": {"agree": 6, "disagree": 0}, "mean_difference": -24.9, "mean_absolute_difference_as_percent_of_the_mean_size": 49.6, "mean_absolute_difference_in_changes_between_members_as_percent_of_their_mean_size": 4.3}}}, {"quantity": "the tetragonal (P4₂/nmc) phase's energy over the polar phase's, in meV per formula unit", "methods_and_checks": ["DFT, from structures that the learned potential PET-MAD proposed. Each semilocal functional has its own relaxations, and any other method is a single point on those of r²SCAN+rVV10. The nearest checks against measurements follow, for r²SCAN+rVV10. The tetragonal phase's energy over the monoclinic's at 0 K, against the heats of that change in hot HfO2 and ZrO2: 28% too high on 2 values (mark 30%); the change is 98% off. This missed our marks. Whether the dopants with which one lab found a high remanent polarisation (Y, La, Sr, Ba, Nd, Sm and Er) favour polar over monoclinic HfO2, at 6.25%, more than those with a low one (Al, Ga, In, Mg, Co and Ni): 42 of 42 pairs go the right way. This met our marks. The order within either group wasn't tested. Which way HfO2's phases move with more Y, Sr, Ba, Mg or Ce, against experiment: 5 of 6 go the right way. This met our marks. The wrong one is Mg's."], "members": [{"member": "n = 0 (Hf32O64)", "r²SCAN+rVV10": 81.3, "r²SCAN": 82.7, "PBEsol": 75.3, "LDA": 68.3, "HSE06": 77.2, "RPA@r²SCAN": 74.4}, {"member": "n = 1 (Hf31NbO63N)", "note": "Its own record lists a doubt. Of the Hf and Zr that could have eight bonds in the tetragonal cell, fewer keep them in r²SCAN (48%) than in r²SCAN+rVV10 (100%). So that cell has distorted there, and part of the difference between the functionals is one of structure.", "r²SCAN+rVV10": 75.4, "PBEsol": 70.8, "LDA": 65.1}, {"member": "n = 2 (Hf30Nb2O62N2)", "note": "Its own record lists a doubt. Of the Hf and Zr that could have eight bonds in the tetragonal cell, fewer keep them in r²SCAN (30%) and PBEsol (30%) than in r²SCAN+rVV10 (90%). So that cell has distorted there, and part of the difference between the functionals is one of structure.", "r²SCAN+rVV10": 70.3, "PBEsol": 63.7, "LDA": 62.1, "HSE06": 63.6}, {"member": "n = 4 (Hf28Nb4O60N4)", "r²SCAN+rVV10": 63.1, "r²SCAN": 59.4, "PBEsol": 62.3, "LDA": 64.7, "HSE06": 54.9}]}, {"quantity": "the polar phase's gap, in eV", "methods_and_checks": ["DFT, from structures that the learned potential PET-MAD proposed. Each semilocal functional has its own relaxations, and any other method is a single point on those of r²SCAN+rVV10. The gap counts a defect's level. The nearest checks against measurements follow. The HSE06 gap, against a film of Hf0.5Zr0.5O2: 6% too high on 1 value (mark 10%). This met our marks."], "members": [{"member": "n = 0 (Hf32O64)", "r²SCAN+rVV10": 4.98, "r²SCAN": 4.98, "PBEsol": 4.38, "LDA": 4.37, "HSE06": 6.14, "G₀W₀@r²SCAN": 6.47}, {"member": "n = 1 (Hf31NbO63N)", "r²SCAN+rVV10": 3.62, "r²SCAN": 3.65, "PBEsol": 3.22, "LDA": 3.21, "HSE06": 4.63}, {"member": "n = 2 (Hf30Nb2O62N2)", "r²SCAN+rVV10": 3.56, "r²SCAN": 3.58, "PBEsol": 3.16, "LDA": 3.15, "HSE06": 4.56}, {"member": "n = 4 (Hf28Nb4O60N4)", "r²SCAN+rVV10": 2.99, "r²SCAN": 3.0, "PBEsol": 2.63, "LDA": 2.64, "HSE06": 3.89}], "agreement": {"margin": 0.03, "all methods": {"on_each_member's_sign": {"agree": 4, "disagree": 0}, "on_each_pair's_order": {"agree": 6, "disagree": 0}}, "r²SCAN against r²SCAN+rVV10": {"on_each_member's_sign": {"agree": 4, "disagree": 0}, "on_each_pair's_order": {"agree": 6, "disagree": 0}, "mean_difference": 0.015, "mean_absolute_difference_as_percent_of_the_mean_size": 0.4, "mean_absolute_difference_in_changes_between_members_as_percent_of_their_mean_size": 1.7}, "PBEsol against r²SCAN+rVV10": {"on_each_member's_sign": {"agree": 4, "disagree": 0}, "on_each_pair's_order": {"agree": 6, "disagree": 0}, "mean_difference": -0.44, "mean_absolute_difference_as_percent_of_the_mean_size": 11.6, "mean_absolute_difference_in_changes_between_members_as_percent_of_their_mean_size": 11.9}, "LDA against r²SCAN+rVV10": {"on_each_member's_sign": {"agree": 4, "disagree": 0}, "on_each_pair's_order": {"agree": 6, "disagree": 0}, "mean_difference": -0.445, "mean_absolute_difference_as_percent_of_the_mean_size": 11.7, "mean_absolute_difference_in_changes_between_members_as_percent_of_their_mean_size": 12.9}, "HSE06 against r²SCAN+rVV10": {"on_each_member's_sign": {"agree": 4, "disagree": 0}, "on_each_pair's_order": {"agree": 6, "disagree": 0}, "mean_difference": 1.02, "mean_absolute_difference_as_percent_of_the_mean_size": 26.9, "mean_absolute_difference_in_changes_between_members_as_percent_of_their_mean_size": 13.1}}}, {"quantity": "the barrier to uniform reversal by the tetragonal structure, in meV per formula unit", "methods_and_checks": ["DFT, from structures that the learned potential PET-MAD proposed. Each semilocal functional has its own relaxations, and any other method is a single point on those of r²SCAN+rVV10. A barrier is its top over the starting state, so it leaves out the larger climb from any lower structure on the way. Barriers have no measured values. The nearest checks against measurements follow, for r²SCAN+rVV10. The steepest slope of a uniform reversal's energy against its polarisation, on the route where it's least, against the coercive fields along c of (111) HfO2 films with Ce, Y or Zr: 7.7 times as large on 5 values (mark 50%). This missed our marks. Films switch by nuclei and moving walls."], "members": [{"member": "n = 0 (Hf32O64)", "r²SCAN+rVV10": 85.6, "r²SCAN": 84.6, "PBEsol": 79.8, "LDA": 78.9, "HSE06": 80.2, "RPA@r²SCAN": 83.9}, {"member": "n = 1 (Hf31NbO63N)", "r²SCAN+rVV10": 83.5, "r²SCAN": 83.2, "PBEsol": 82.8, "LDA": 75.7, "HSE06": 76.5}, {"member": "n = 2 (Hf30Nb2O62N2)", "r²SCAN+rVV10": 76.3, "r²SCAN": 72.5, "PBEsol": 73.5, "LDA": 75.5, "HSE06": 67.6}, {"member": "n = 4 (Hf28Nb4O60N4)", "r²SCAN+rVV10": 77.0, "r²SCAN": 72.3, "PBEsol": 74.9, "LDA": 79.3, "HSE06": 68.0}], "agreement": {"margin": 2.0, "all methods": {"on_each_member's_sign": {"agree": 4, "disagree": 0}, "on_each_pair's_order": {"agree": 1, "disagree": 2, "too_close_to_tell": 3}}, "r²SCAN against r²SCAN+rVV10": {"on_each_member's_sign": {"agree": 4, "disagree": 0}, "on_each_pair's_order": {"agree": 4, "disagree": 0, "too_close_to_tell": 2}, "mean_difference": -2.45, "mean_absolute_difference_as_percent_of_the_mean_size": 3.0, "mean_absolute_difference_in_changes_between_members_as_percent_of_their_mean_size": 46.5}, "PBEsol against r²SCAN+rVV10": {"on_each_member's_sign": {"agree": 4, "disagree": 0}, "on_each_pair's_order": {"agree": 4, "disagree": 1, "too_close_to_tell": 1}, "mean_difference": -2.85, "mean_absolute_difference_as_percent_of_the_mean_size": 3.5, "mean_absolute_difference_in_changes_between_members_as_percent_of_their_mean_size": 46.5}, "LDA against r²SCAN+rVV10": {"on_each_member's_sign": {"agree": 4, "disagree": 0}, "on_each_pair's_order": {"agree": 2, "disagree": 1, "too_close_to_tell": 3}, "mean_difference": -3.25, "mean_absolute_difference_as_percent_of_the_mean_size": 5.5, "mean_absolute_difference_in_changes_between_members_as_percent_of_their_mean_size": 105.2}, "HSE06 against r²SCAN+rVV10": {"on_each_member's_sign": {"agree": 4, "disagree": 0}, "on_each_pair's_order": {"agree": 5, "disagree": 0, "too_close_to_tell": 1}, "mean_difference": -7.52, "mean_absolute_difference_as_percent_of_the_mean_size": 9.3, "mean_absolute_difference_in_changes_between_members_as_percent_of_their_mean_size": 36.3}}}, {"quantity": "the barrier to uniform reversal across the cation planes, in meV per formula unit", "methods_and_checks": ["DFT, from structures that the learned potential PET-MAD proposed. Each semilocal functional has its own relaxations, and any other method is a single point on those of r²SCAN+rVV10. A barrier is its top over the starting state, so it leaves out the larger climb from any lower structure on the way. Barriers have no measured values. The nearest checks against measurements follow, for r²SCAN+rVV10. The steepest slope of a uniform reversal's energy against its polarisation, on the route where it's least, against the coercive fields along c of (111) HfO2 films with Ce, Y or Zr: 7.7 times as large on 5 values (mark 50%). This missed our marks. Films switch by nuclei and moving walls."], "members": [{"member": "n = 0 (Hf32O64)", "r²SCAN+rVV10": 167.7, "r²SCAN": 182.0, "PBEsol": 170.5, "LDA": 166.2, "HSE06": 200.1, "RPA@r²SCAN": 180.2}, {"member": "n = 1 (Hf31NbO63N)", "r²SCAN+rVV10": 161.7, "r²SCAN": 175.2, "PBEsol": 160.6, "LDA": 156.6, "HSE06": 190.5}, {"member": "n = 2 (Hf30Nb2O62N2)", "r²SCAN+rVV10": 162.4, "r²SCAN": 174.6, "PBEsol": 163.4, "LDA": 161.7, "HSE06": 190.9}, {"member": "n = 4 (Hf28Nb4O60N4)", "r²SCAN+rVV10": 150.9, "r²SCAN": 160.9, "PBEsol": 151.5, "LDA": 153.1, "HSE06": 174.0}], "agreement": {"margin": 2.0, "all methods": {"on_each_member's_sign": {"agree": 4, "disagree": 0}, "on_each_pair's_order": {"agree": 5, "disagree": 0, "too_close_to_tell": 1}}, "r²SCAN against r²SCAN+rVV10": {"on_each_member's_sign": {"agree": 4, "disagree": 0}, "on_each_pair's_order": {"agree": 5, "disagree": 0, "too_close_to_tell": 1}, "mean_difference": 12.5, "mean_absolute_difference_as_percent_of_the_mean_size": 7.8, "mean_absolute_difference_in_changes_between_members_as_percent_of_their_mean_size": 27.8}, "PBEsol against r²SCAN+rVV10": {"on_each_member's_sign": {"agree": 4, "disagree": 0}, "on_each_pair's_order": {"agree": 5, "disagree": 0, "too_close_to_tell": 1}, "mean_difference": 0.825, "mean_absolute_difference_as_percent_of_the_mean_size": 0.9, "mean_absolute_difference_in_changes_between_members_as_percent_of_their_mean_size": 23.7}, "LDA against r²SCAN+rVV10": {"on_each_member's_sign": {"agree": 4, "disagree": 0}, "on_each_pair's_order": {"agree": 5, "disagree": 0, "too_close_to_tell": 1}, "mean_difference": -1.28, "mean_absolute_difference_as_percent_of_the_mean_size": 1.5, "mean_absolute_difference_in_changes_between_members_as_percent_of_their_mean_size": 44.4}, "HSE06 against r²SCAN+rVV10": {"on_each_member's_sign": {"agree": 4, "disagree": 0}, "on_each_pair's_order": {"agree": 5, "disagree": 0, "too_close_to_tell": 1}, "mean_difference": 28.2, "mean_absolute_difference_as_percent_of_the_mean_size": 17.6, "mean_absolute_difference_in_changes_between_members_as_percent_of_their_mean_size": 55.2}}}, {"quantity": "the barrier on the lowest free path found, in meV per formula unit", "methods_and_checks": ["DFT, from structures that the learned potential PET-MAD proposed. Each semilocal functional has its own relaxations, and any other method is a single point on those of r²SCAN+rVV10. A barrier is its top over the starting state, so it leaves out the larger climb from any lower structure on the way. On a free path the rows of atoms needn't reverse in step, so its barrier depends on the cell's size. The main method is r²SCAN+rVV10. The other methods have only the saddle that is highest in the main one. Barriers have no measured values. The nearest checks against measurements follow, for r²SCAN+rVV10. The steepest slope of a uniform reversal's energy against its polarisation, on the route where it's least, against the coercive fields along c of (111) HfO2 films with Ce, Y or Zr: 7.7 times as large on 5 values (mark 50%). This missed our marks. Films switch by nuclei and moving walls."], "members": [{"member": "n = 0 (Hf32O64)", "r²SCAN+rVV10": 60.9, "r²SCAN": 65.4, "PBEsol": 60.0, "LDA": 59.7}, {"member": "n = 1 (Hf31NbO63N)", "r²SCAN+rVV10": 60.2, "r²SCAN": 65.0, "PBEsol": 58.6, "LDA": 58.0}, {"member": "n = 2 (Hf30Nb2O62N2)", "r²SCAN+rVV10": 62.3, "PBEsol": 59.9, "LDA": 59.4}, {"member": "n = 4 (Hf28Nb4O60N4)", "r²SCAN+rVV10": 59.9, "r²SCAN": 64.2, "PBEsol": 58.4, "LDA": 58.3}]}, {"quantity": "the polarisation that reverses by the tetragonal structure, in μC/cm²", "methods_and_checks": ["DFT, from structures that the learned potential PET-MAD proposed. Each semilocal functional has its own relaxations, and any other method is a single point on those of r²SCAN+rVV10. The nearest checks against measurements follow, for r²SCAN+rVV10. The polarisation by the tetragonal route, against spontaneous ones inferred from Y-doped HfO2 films: 12% off on 3 values (mark 20%). This met our marks. That polarisation, against √3 times the remanent one of (111) HfO2 films with Ce, Y or Zr: 2.1 times as large on 5 values (mark 20%); the changes are 46% off; 2 of 2 go the right way. This missed our marks. A remanent value counts only the part of a film that is polar and switches."], "members": [{"member": "n = 0 (Hf32O64)", "r²SCAN+rVV10": 53.9, "r²SCAN": 52.2, "PBEsol": 54.4, "LDA": 56.9}, {"member": "n = 1 (Hf31NbO63N)", "r²SCAN+rVV10": 53.9, "r²SCAN": 51.9, "PBEsol": 54.3, "LDA": 56.8}, {"member": "n = 2 (Hf30Nb2O62N2)", "r²SCAN+rVV10": 53.6, "r²SCAN": 51.4, "PBEsol": 54.1, "LDA": 56.7}, {"member": "n = 4 (Hf28Nb4O60N4)", "r²SCAN+rVV10": 54.6, "r²SCAN": 52.5, "PBEsol": 55.3, "LDA": 57.8}], "agreement": {"margin": 0.3, "all methods": {"on_each_member's_sign": {"agree": 4, "disagree": 0}, "on_each_pair's_order": {"agree": 2, "disagree": 0, "too_close_to_tell": 4}}, "r²SCAN against r²SCAN+rVV10": {"on_each_member's_sign": {"agree": 4, "disagree": 0}, "on_each_pair's_order": {"agree": 2, "disagree": 0, "too_close_to_tell": 4}, "mean_difference": -2.0, "mean_absolute_difference_as_percent_of_the_mean_size": 3.7, "mean_absolute_difference_in_changes_between_members_as_percent_of_their_mean_size": 53.3}, "PBEsol against r²SCAN+rVV10": {"on_each_member's_sign": {"agree": 4, "disagree": 0}, "on_each_pair's_order": {"agree": 3, "disagree": 0, "too_close_to_tell": 3}, "mean_difference": 0.525, "mean_absolute_difference_as_percent_of_the_mean_size": 1.0, "mean_absolute_difference_in_changes_between_members_as_percent_of_their_mean_size": 30.0}, "LDA against r²SCAN+rVV10": {"on_each_member's_sign": {"agree": 4, "disagree": 0}, "on_each_pair's_order": {"agree": 3, "disagree": 0, "too_close_to_tell": 3}, "mean_difference": 3.05, "mean_absolute_difference_as_percent_of_the_mean_size": 5.6, "mean_absolute_difference_in_changes_between_members_as_percent_of_their_mean_size": 33.3}}}, {"quantity": "the polarisation that reverses across the cation planes, in μC/cm²", "methods_and_checks": ["DFT, from structures that the learned potential PET-MAD proposed. Each semilocal functional has its own relaxations, and any other method is a single point on those of r²SCAN+rVV10. The nearest checks against measurements follow, for r²SCAN+rVV10. The polarisation by the tetragonal route, against spontaneous ones inferred from Y-doped HfO2 films: 12% off on 3 values (mark 20%). This met our marks. That polarisation, against √3 times the remanent one of (111) HfO2 films with Ce, Y or Zr: 2.1 times as large on 5 values (mark 20%); the changes are 46% off; 2 of 2 go the right way. This missed our marks. A remanent value counts only the part of a film that is polar and switches."], "members": [{"member": "n = 0 (Hf32O64)", "r²SCAN+rVV10": 68.2, "r²SCAN": 69.3, "PBEsol": 67.7, "LDA": 67.4}, {"member": "n = 1 (Hf31NbO63N)", "r²SCAN+rVV10": 67.7, "r²SCAN": 69.0, "PBEsol": 67.4, "LDA": 67.1}, {"member": "n = 2 (Hf30Nb2O62N2)", "r²SCAN+rVV10": 67.6, "r²SCAN": 68.9, "PBEsol": 67.3, "LDA": 67.0}, {"member": "n = 4 (Hf28Nb4O60N4)", "r²SCAN+rVV10": 67.5, "r²SCAN": 68.9, "PBEsol": 67.0, "LDA": 66.7}], "agreement": {"margin": 0.3, "all methods": {"on_each_member's_sign": {"agree": 4, "disagree": 0}, "on_each_pair's_order": {"agree": 2, "disagree": 0, "too_close_to_tell": 4}}, "r²SCAN against r²SCAN+rVV10": {"on_each_member's_sign": {"agree": 4, "disagree": 0}, "on_each_pair's_order": {"agree": 2, "disagree": 0, "too_close_to_tell": 4}, "mean_difference": 1.28, "mean_absolute_difference_as_percent_of_the_mean_size": 1.9, "mean_absolute_difference_in_changes_between_members_as_percent_of_their_mean_size": 40.9}, "PBEsol against r²SCAN+rVV10": {"on_each_member's_sign": {"agree": 4, "disagree": 0}, "on_each_pair's_order": {"agree": 2, "disagree": 0, "too_close_to_tell": 4}, "mean_difference": -0.4, "mean_absolute_difference_as_percent_of_the_mean_size": 0.6, "mean_absolute_difference_in_changes_between_members_as_percent_of_their_mean_size": 36.4}, "LDA against r²SCAN+rVV10": {"on_each_member's_sign": {"agree": 4, "disagree": 0}, "on_each_pair's_order": {"agree": 2, "disagree": 0, "too_close_to_tell": 4}, "mean_difference": -0.7, "mean_absolute_difference_as_percent_of_the_mean_size": 1.0, "mean_absolute_difference_in_changes_between_members_as_percent_of_their_mean_size": 36.4}}}]}